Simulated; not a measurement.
{"formula": "Rb2AsHCl6", "space_group": "Cm", "property": "Bader charges", "method": {"name": "r²SCAN+rVV10, with Bader's analysis of the density", "program": "our DFT code", "known_error": "In our tests on over 100 crystals, our DFT code's and VASP's mean charges of an element differed by 0.01 e in the median, and by about 0.3 e at most, in perchlorates, where our DFT code's match a calculation with all the electrons."}, "notes": ["Sites are numbered by element in the order of the structure's list, and are given only where an element's atoms differ by 0.05 e or more.", "A Bader charge is not an oxidation state: in a salt it's usually smaller, and in an alloy it also counts how the atoms share the space.", "Our own script averages the atoms' charges, and gives any maximum of the density on a bond between two like atoms of a non-metal or metalloid to those atoms.", "The remaining notes are on the crystal's structure and ground state.", "The gap of a halide in r²SCAN+rVV10 is typically 25 to 35% too narrow, by our tests."], "structure": {"cell": {"a": 9.89, "b": 10.893, "c": 6.765, "beta": 134.33}, "sites": [["Rb", "4b", 0, 0.2435, 0], ["As", "2a", 0.4833, 0, 0.4838], ["H", "2a", 0.7886, 0, 0.2461], ["Cl", "2a", 0.2273, 0, 0.016], ["Cl", "2a", 0.3143, 0, 0.5935], ["Cl", "2a", 0.7469, 0, 0.4216], ["Cl", "2a", 0.8233, 0, 0.0488], ["Cl", "4b", 0.4972, 0.2289, 0.4966]], "relaxed_in": "r²SCAN+rVV10", "starting_structure": "a calculated one from the Alexandria database"}, "values": {"mean_charges_e": {"Rb": 0.88, "As": 1.37, "H": 0.42, "Cl": -0.59}, "charges_of_unlike_sites_e": {"Cl1": -0.54, "Cl2": -0.53, "Cl3": -0.59, "Cl4": -0.59, "Cl5": -0.65}, "mean_basin_volumes_Å3": {"Rb": 28.0, "As": 14.5, "H": 2.6, "Cl": 31.3}}, "ground_state": {"method": "r²SCAN+rVV10", "program": "our DFT code", "energy_above_hull_meV_per_atom": 13, "magnetic_order": "none"}, "run_times": {"this_property": ["Our DFT code, r²SCAN+rVV10 single point with Bader charges (10 atoms, 150 k-points): 14 s on 16 vCPUs (Intel Xeon)."]}}